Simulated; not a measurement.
{"formula": "NaFe3(SO4)2(OH)6", "space_group": "C2", "property": "electric field gradients and quadrupole couplings", "method": {"name": "r²SCAN+U (U = 2.5 eV on Fe)", "program": "dft", "known_error": "In our tests on 74 crystals, none a known magnet or with a U, 83 quadrupole couplings lay typically 10% from the measured ones, but small ones can be far off, and in four salts with nearly degenerate d orbitals Fe's Mössbauer splittings were mostly 1.6 to 3 times too large."}, "notes": ["The gradients are for atoms at rest. Vzz is the tensor's principal value of largest size. A coupling is the size of eQVzz/h, for the isotope's tabulated quadrupole moment Q (Stone, IAEA, INDC(NDS)-0833, 2021). A site's number counts its element's sites in the structure's order.", "The gradients are those of the magnetic state, whose order, uneven filling of the orbitals or slight distortion can give a site a gradient or an asymmetry that the structure's symmetry forbids. Where it makes a site's atoms differ, the largest is given. An NQR line leaves out the hyperfine field of that order, which would split it.", "Our tests had no ²H. Where water or a CH₃, NH₃ or NH₄ group turns, a measured coupling is an average, and can be far smaller.", "The remaining notes are on the crystal's structure and ground state.", "In our tests on oxides, the gap in r²SCAN with a U missed measured ones by 0.5 eV on average, and was about as often too wide as too narrow.", "r²SCAN+U can choose the wrong magnetic order, or give one to a crystal that really has none."], "caution": "Some of these results are doubtful; see the notes after them.", "values": {"sites": {"Na": {"Vzz_1e21_V_per_m2": -0.7, "asymmetry": 0.03, "Vzz_axis": "at 33° to its shortest bond (to O)", "isotope": "23Na", "quadrupole_coupling_size_MHz": 1.75, "highest_NQR_line_MHz": 0.876}, "Fe1": {"Vzz_1e21_V_per_m2": 5.75, "asymmetry": 0.13}, "Fe2": {"Vzz_1e21_V_per_m2": 5.94, "asymmetry": 0.14}, "H1": {"Vzz_1e21_V_per_m2": 3.7, "asymmetry": 0.07, "isotope": "2H", "quadrupole_coupling_size_MHz": 0.256, "highest_NQR_line_MHz": 0.197}, "H2": {"Vzz_1e21_V_per_m2": 3.75, "asymmetry": 0.06, "isotope": "2H", "quadrupole_coupling_size_MHz": 0.259, "highest_NQR_line_MHz": 0.198}, "H3": {"Vzz_1e21_V_per_m2": 3.71, "asymmetry": 0.07, "isotope": "2H", "quadrupole_coupling_size_MHz": 0.256, "highest_NQR_line_MHz": 0.196}, "S": {"Vzz_1e21_V_per_m2": -1.55, "asymmetry": 0.01, "isotope": "33S", "quadrupole_coupling_size_MHz": 2.59, "highest_NQR_line_MHz": 1.3}, "O1": {"Vzz_1e21_V_per_m2": 9.86, "asymmetry": 0.82, "isotope": "17O", "quadrupole_coupling_size_MHz": 6.1, "highest_NQR_line_MHz": 1.66}, "O2": {"Vzz_1e21_V_per_m2": -9.56, "asymmetry": 0.97, "isotope": "17O", "quadrupole_coupling_size_MHz": 5.92, "highest_NQR_line_MHz": 1.57}, "O3": {"Vzz_1e21_V_per_m2": 13.1, "asymmetry": 0.0, "isotope": "17O", "quadrupole_coupling_size_MHz": 8.11, "highest_NQR_line_MHz": 2.43}, "O4": {"Vzz_1e21_V_per_m2": 13.8, "asymmetry": 0.29, "isotope": "17O", "quadrupole_coupling_size_MHz": 8.52, "highest_NQR_line_MHz": 2.51}, "O5": {"Vzz_1e21_V_per_m2": 13.8, "asymmetry": 0.28, "isotope": "17O", "quadrupole_coupling_size_MHz": 8.54, "highest_NQR_line_MHz": 2.52}, "O6": {"Vzz_1e21_V_per_m2": 13.8, "asymmetry": 0.28, "isotope": "17O", "quadrupole_coupling_size_MHz": 8.53, "highest_NQR_line_MHz": 2.52}, "O7": {"Vzz_1e21_V_per_m2": 9.45, "asymmetry": 0.99, "isotope": "17O", "quadrupole_coupling_size_MHz": 5.85, "highest_NQR_line_MHz": 1.55}}}, "structure": {"cell": {"a": 11.782, "b": 7.344, "c": 6.936, "beta": 121.2}, "sites": [["Na", "2a", 0, 0, 0], ["Fe", "2b", 0, 0.9812, 0.5], ["Fe", "4c", 0.249, 0.7322, 0.9998], ["H", "4c", 0.012, 0.688, 0.6936], ["H", "4c", 0.0126, 0.2781, 0.6919], ["H", "4c", 0.1931, 0.4824, 0.7183], ["S", "4c", 0.1868, 0.4819, 0.3141], ["O", "4c", 0.069, 0.1704, 0.7434], ["O", "4c", 0.07, 0.7944, 0.7421], ["O", "4c", 0.098, 0.4828, 0.4036], ["O", "4c", 0.1613, 0.3165, 0.1744], ["O", "4c", 0.1615, 0.6471, 0.1742], ["O", "4c", 0.1734, 0.9818, 0.4955], ["O", "4c", 0.2426, 0.4826, 0.8827]], "relaxed_in": "r²SCAN+U (U = 2.5 eV on Fe)", "starting_structure": "a measured one from the Crystallography Open Database"}, "ground_state": {"method": "r²SCAN+U", "program": "dft", "energy_above_hull_meV_per_atom": 0, "magnetic_order": "antiferromagnetic"}, "notes_on_the_results": {"notes": ["Where the asymmetry is near 1, Vzz's sign and axis say little.", "The remaining notes are on the crystal's structure and ground state.", "The crystal's relaxation began in space group R-3m with 26 atoms in the primitive cell, and didn't keep that symmetry.", "In rougher runs, whose k-points may differ, another magnetic order has nearly the lowest one's energy, and a gap in r²SCAN+U that is about 0.3 eV narrower.", "A non-collinear magnetic order, of which none was calculated, is likely to be lower."]}, "run_times": {"this_property": ["r²SCAN+U single point with electric field gradients (52 atoms, 108 k-points, spin-polarised): 2.6 min on 16 vCPUs (AMD EPYC)."]}}